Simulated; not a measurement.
{"formula": "CsPrCr2O8", "space_group": "P-3m1", "property": "refractive index and optical absorption", "method": {"name": "r²SCAN by independent particles, moved to HSE06's gap, without excitons, local fields, phonons or spin–orbit coupling", "program": "our DFT code", "known_error": "We have no test with 4f electrons held in the core, and in our tests on 54 other crystals with direct gaps over 1.2 eV, it missed the refractive index measured below the gap by 3% on average."}, "notes": ["The 4f electrons of Pr are held in the core, so every transition from or to them is missing, and the real crystal can absorb light below these onsets.", "The chromate ion also absorbs light below this gap, by an excitation within the ion, so the gap is no edge of absorption. The onsets and the Abbe number are then too high, and the index too low.", "The onsets share the error of HSE06's gap. We have no test on chromates, and in our tests on 35 oxides of other early transition metals with wide gaps, HSE06 lay 1.0 eV above the measured edge of absorption on average.", "The remaining notes are on the crystal's structure and ground state.", "Pr is calculated as trivalent, with its 4f electrons held in the core, so their moment and levels are left out. Its PAW file is pslibrary's, regenerated with an added f projector that was set by agreement with VASP.", "Pr's filled 4f level can really lie above the anions' bands, and narrow the gap greatly.", "The gap in r²SCAN is usually too narrow, unless a real 4f level lies inside it."], "structure": {"cell": {"a": 5.883, "c": 8.387}, "sites": [["Cs", "1a", 0, 0, 0], ["Pr", "1b", 0, 0, 0.5], ["Cr", "2d", "1/3", "2/3", 0.2559], ["O", "2d", "1/3", "2/3", 0.0656], ["O", "6i", 0.1801, 0.8199, 0.3209]], "relaxed_in": "r²SCAN", "starting_structure": "a calculated one from the Alexandria database"}, "values": {"refractive_index_at_long_wavelengths": 1.84, "electronic_permittivity": 3.4, "refractive_index_at_589_nm": 1.91, "refractive_index_at_589_nm_by_polarisation": {"across c": 1.9, "along c": 1.93}, "birefringence_at_long_wavelengths": 0.032, "birefringence_at_589_nm": 0.028, "abbe_number": 17, "onset_of_direct_absorption_at_1_per_μm_eV": 4.18, "onset_above_band_gap_eV": 0.08, "onset_of_direct_absorption_at_10_per_μm_eV": 4.26, "direct_absorption_at_589_nm_per_μm": 0, "efficiency_of_an_ideal_solar_cell_0.5_μm_thick_by_direct_absorption_percent": 0.0}, "ground_state": {"method": "r²SCAN", "program": "our DFT code", "energy_above_hull_meV_per_atom": 1, "magnetic_order_without_4f_moments": "none"}, "notes_on_the_results": {"notes": ["Every transition is moved up by 1.08 eV, which makes the least direct gap 4.10 eV, as in HSE06. That is also its band gap.", "The transition across r²SCAN's least direct gap, at Γ, is forbidden or nearly so: its Kane energy 2|p|²/m is under 0.01 eV. The first transition at that point whose mean Kane energy is 1 eV or more lies 0.10 eV higher.", "The polarisations' onsets lie close together: their spread, from where one reaches 1 per μm to where all do, is 0.01 eV.", "Up to 11 eV, the mean ε₂, smoothed by 0.1 eV, has peaks of 6.1 at 4.6 eV, 3.8 at 6.2 eV, 4.9 at 7.6 eV and 3.0 at 9.2 eV."]}, "run_times": {"this_property": ["Our DFT code, HSE06 single point with band energies (12 atoms, 36 k-points, bands at 3 k-points): 96 s on 16 vCPUs (Intel Xeon).", "Our DFT code, r²SCAN single point with independent-particle optics (12 atoms, 100 k-points, 112 bands, k·p interpolation between the k-points): 75 s on 4 vCPUs (Intel Xeon).", "Our DFT code, r²SCAN single point with independent-particle optics (12 atoms, 100 k-points, 1 k-point for the optics, 38 empty bands): 26 s on 4 vCPUs (Intel Xeon).", "Together these used 32 vCPU-minutes."]}}